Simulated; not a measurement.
{"formula": "C11H9FN2O5", "space_group": "P-1", "property": "relaxed structure and formation energy", "method": {"name": "r²SCAN+rVV10", "program": "dft", "known_error": "On molecular and organic crystals with hydrogen in our tests, none with a Hubbard U, it put 14 formation energies 0.1 eV per atom below their measured enthalpies, and made volumes 5% too small, on average. Its competing phases and elements may have used any of our builds. Put on one zero, their energies agreed within 0.13 meV per atom in nine of ten, but about one magnetic run in fifty ended in another state."}, "notes": ["The hull is built from a list of measured and predicted phases of these elements, in the same method. Most of those were relaxed by a learned potential and then loosely by DFT, which in a few left the potential's cell as it was.", "The formation energy leaves out zero-point energy, which matters with so much hydrogen, and in our tests those of compounds rich in N–H bonds lay 0.06 to 0.19 eV per atom below their measured enthalpies.", "The cohesive energy is relative to free atoms, and not to free molecules.", "An organic compound can lie far above the hull and still keep, since its bonds change only over high barriers.", "The groups are judged by their atoms' distances, and leave out bonds to metals.", "A label such as C1 counts that element's sites, in the structure's order.", "The formation energy is relative to graphite, H₂ molecules, O₂ molecules, N₂ molecules and F₂ molecules.", "Our list of phases has no other structure of this formula, so none was compared.", "In a crystal of molecules, the gap in r²SCAN+rVV10 was typically 35 to 45% narrower than by G₀W₀ in our tests."], "values": {"formation_energy_eV_per_atom": -0.497, "energy_above_hull_meV_per_atom": 202, "cohesive_energy_eV_per_atom": 5.16, "band_gap_eV": 3.34, "gap_is_direct": true, "least_direct_gap_eV": 3.34, "density_g_per_cm3": 1.64, "volume_Å3_per_atom": 9.69, "magnetic_order": "none", "covalent_groups_of_non_metals_per_formula_unit": {"C4H3FN2O2": 1, "C7H6O3": 1}, "dimensions_of_bonding": 0, "is_polar": false, "nearest_neighbours_Å": {"H–O": 0.98, "H–N": 1.02, "C–H": 1.08, "C–O": 1.23, "C–F": 1.33, "C–C": 1.35}, "neighbours": {"C1": "1 H at 1.08 Å, 1 C at 1.35 Å and 1 N at 1.36 Å (C–C–N 120°)", "C2": "1 F at 1.33 Å and 2 C at 1.35 and 1.43 Å", "C3, C4, C9 and C11": "1 H at 1.08 Å and 2 C at 1.38 to 1.40 Å (C–C–C 120 to 121°)", "C5": "1 O at 1.24 Å and 2 N at 1.36 Å", "C6": "1 O at 1.34 Å and 2 C at 1.40 Å", "C7": "1 O at 1.23 Å, 1 N at 1.38 Å and 1 C at 1.43 Å", "C8": "3 C (2 at 1.40 and 1 at 1.46 Å)", "C10": "2 O at 1.24 and 1.32 Å (122° apart) and 1 C at 1.46 Å", "H1, H3, H4, H5 and H7": "1 C at 1.08 Å", "H2": "1 N at 1.02 Å, facing 1 O at 1.85 Å (N–H···O 156°)", "H6 and H8": "1 O at 0.98 to 1.01 Å, facing 1 O at 1.57 to 1.71 Å (O–H···O 150 to 176°)", "H9": "1 N at 1.04 Å, facing 1 O at 1.74 Å (N–H···O 175°)", "O1, O3 and O5": "1 C at 1.23 to 1.24 Å", "O2 and O4": "1 H at 0.98 to 1.01 Å and 1 C at 1.32 to 1.34 Å", "N1 and N2": "1 H at 1.02 to 1.04 Å and 2 C at 1.36 to 1.38 Å (C–N–C 123 to 126°)", "F": "1 C at 1.33 Å"}, "lowest_mixture_of_other_formulas": [{"formula": "NH4HCO3", "space_group": "Pccn", "share_of_atoms": 0.446, "formation_energy_eV_per_atom": -0.965, "structure_is_from": "the Materials Project"}, {"formula": "C", "share_of_atoms": 0.321}, {"formula": "NH4HF2", "space_group": "Pmna", "share_of_atoms": 0.143, "formation_energy_eV_per_atom": -1.183, "structure_is_from": "the Materials Project"}, {"formula": "CO2", "space_group": "Pa-3", "share_of_atoms": 0.054, "formation_energy_eV_per_atom": -1.384, "structure_is_from": "the Materials Project"}, {"formula": "C3H3O3N3", "space_group": "C2/c", "share_of_atoms": 0.036, "formation_energy_eV_per_atom": -0.711, "structure_is_from": "the Materials Project"}], "energy_above_that_mixture_meV_per_atom": 202}, "structure": {"cell": {"a": 6.751, "b": 8.51, "c": 10.298, "alpha": 68.94, "beta": 86.84, "gamma": 79.25}, "sites": [["C", "2i", 0.008, 0.397, 0.3075], ["C", "2i", 0.1688, 0.468, 0.249], ["C", "2i", 0.1662, 0.1316, 0.1159], ["C", "2i", 0.2116, 0.9699, 0.215], ["C", "2i", 0.2213, 0.1368, 0.4417], ["C", "2i", 0.3223, 0.2182, 0.0498], ["C", "2i", 0.3704, 0.3748, 0.2829], ["C", "2i", 0.4126, 0.8907, 0.2503], ["C", "2i", 0.4322, 0.0229, 0.8176], ["C", "2i", 0.4533, 0.7219, 0.3596], ["C", "2i", 0.4762, 0.8603, 0.9167], ["H", "2i", 0.0118, 0.1956, 0.0878], ["H", "2i", 0.0842, 0.8256, 0.5599], ["H", "2i", 0.0927, 0.9018, 0.2679], ["H", "2i", 0.1457, 0.5374, 0.7178], ["H", "2i", 0.2767, 0.0844, 0.7914], ["H", "2i", 0.3457, 0.4665, 0.541], ["H", "2i", 0.3571, 0.7925, 0.9695], ["H", "2i", 0.3836, 0.4244, 0.9056], ["H", "2i", 0.4776, 0.8621, 0.5916], ["O", "2i", 0.2446, 0.989, 0.5289], ["O", "2i", 0.2688, 0.3764, 0.9572], ["O", "2i", 0.3162, 0.6509, 0.427], ["O", "2i", 0.3548, 0.3491, 0.6162], ["O", "2i", 0.4737, 0.5719, 0.7658], ["N", "2i", 0.0362, 0.2342, 0.4021], ["N", "2i", 0.3805, 0.2116, 0.3798], ["F", "2i", 0.1477, 0.6279, 0.1575]], "relaxed_in": "r²SCAN+rVV10", "before_relaxation": {"source": "a measured one from the Crystallography Open Database", "space_group": "P-1", "cell": {"a": 6.822, "b": 8.611, "c": 10.72, "alpha": 67.91, "beta": 86.06, "gamma": 78.31}, "sites": [["C", "2i", 0.0094, 0.3947, 0.3007], ["C", "2i", 0.1668, 0.4644, 0.2463], ["C", "2i", 0.1743, 0.1323, 0.1136], ["C", "2i", 0.2164, 0.9716, 0.2128], ["C", "2i", 0.2216, 0.1362, 0.4374], ["C", "2i", 0.33, 0.2138, 0.0504], ["C", "2i", 0.3685, 0.3739, 0.282], ["C", "2i", 0.414, 0.8898, 0.2503], ["C", "2i", 0.4311, 0.0268, 0.8153], ["C", "2i", 0.4524, 0.7219, 0.3589], ["C", "2i", 0.4723, 0.8658, 0.9147], ["H", "2i", 0.0423, 0.1858, 0.0893], ["H", "2i", 0.067, 0.826, 0.569], ["H", "2i", 0.112, 0.917, 0.2552], ["H", "2i", 0.1194, 0.5439, 0.7256], ["H", "2i", 0.2988, 0.0803, 0.7919], ["H", "2i", 0.3498, 0.4445, 0.555], ["H", "2i", 0.3685, 0.8111, 0.9579], ["H", "2i", 0.3786, 0.4076, 0.9206], ["H", "2i", 0.498, 0.855, 0.593], ["O", "2i", 0.2456, 0.9892, 0.5233], ["O", "2i", 0.2776, 0.3731, 0.9567], ["O", "2i", 0.3152, 0.6521, 0.4229], ["O", "2i", 0.3581, 0.3491, 0.6138], ["O", "2i", 0.4785, 0.5721, 0.7636], ["N", "2i", 0.037, 0.2318, 0.3959], ["N", "2i", 0.3787, 0.2116, 0.3788], ["F", "2i", 0.1461, 0.6244, 0.1537]]}}, "measured": ["Measured at 150 K: a = 6.822 Å, b = 8.611 Å, c = 10.720 Å, α = 67.91°, β = 86.06° and γ = 78.31° (Li et al., CrystEngComm, 2014; COD 7217044). The relaxed volume is 5.1% smaller. In the measured cell, the relaxed fractional coordinates put every atom but H within 0.09 Å of its measured place, and every H within 0.21 Å. A measured place of H is often rough, above all where it was found with X-rays, which hardly see H and put it too near the atom that it is bonded to."], "notes_on_the_results": {"notes": ["DFT reaches this structure both by itself and after a learned potential has taken the relaxation's first steps. No distortion of lower symmetry was looked for, except any that an order of spins or orbitals brings, so the crystal may be unstable against one.", "Its volume ends 5% smaller than in the measured structure from which it began. The calculation leaves out thermal and zero-point expansion.", "The strongest bonds, judged by their lengths, form separate C₇H₆O₃ and C₄H₃O₂N₂F groups, and the shortest contact between those is H–O at 1.57 Å. That joins two of one kind of part, and not parts of different kinds. Between atoms other than H it is O–O at 2.58 Å.", "No moments survive from a start with parallel spins.", "The band gap is direct, at the zone-boundary point k = (0.5, 0.5, 0.5). The valence bands are as high at Γ, to within 0.01 eV. Here k is in the reciprocal axes of the conventional cell."]}, "run_times": {"relaxation_and_ground_state": ["The learned potential PET-MAD, first guess at the structure, which DFT may not use (56 atoms): 18 s on 4 vCPUs (Intel Xeon).", "r²SCAN+rVV10 single point, 2 runs (56 atoms, spin-polarised): 11 s (24 k-points) and 17 s (18 k-points) on 16 vCPUs.", "r²SCAN+rVV10 relaxation, 5 runs (56 atoms): from 19 s (24 k-points, 2 steps) to 32 s (18 k-points, 14 steps) on 16 vCPUs (Intel Xeon), summing to 2.0 min.", "r²SCAN+rVV10 single point with band energies, 3 runs (56 atoms, 24 k-points): from 10 s (bands at 15 k-points) to 66 s (bands at 93 k-points) on 16 vCPUs, summing to 93 s.", "Together these used 65 vCPU-minutes."]}}